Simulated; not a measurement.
{"property": "binding of a point defect to a dislocation", "host": "ZnSe", "host_structure": "zinc-blende", "dislocation": "30° Shockley partial", "burgers_vector": "1/6⟨112⟩, 2.31 Å long", "line": "⟨110⟩", "glide_plane": "{111}", "core": "Zn core", "form": "glide set, unreconstructed", "defect": "Ga in place of Zn", "series": ["Substitutes for Zn, and its vacancy, at the 30° Shockley partial (Zn core) in ZnSe, by defect", "Ga in place of Zn at the dislocations of ZnSe, by dislocation"], "definition": "The defect's energy in the perfect crystal less that at its best place found at the core, each over the same cell without it, so that a positive value means attraction. The defect is defined by the atoms added and removed, and may take any shape. The main value has the Fermi level at the middle of each method's own gap, and on each side the charge that HSE06 makes stable there, among those found. The cores' own bands keep their filling.", "cell": "A periodic cell of 576 atoms, 16.0 Å long along the line, has two straight dislocations of opposite sign, joined by a ribbon of intrinsic stacking fault. Each lies 19 Å from the nearest other, and the cell was strained to cancel its mean stress, except along the line. The two cores are chemically unlike, and can carry opposite charges, which shifts each one's electrostatic potential. One dislocation takes the defect.", "method": "Plane-wave PAW DFT in our DFT code, at 0 K, with no vibrations or spin–orbit coupling. Every run has a cutoff of 330 eV (the middle of its fade, and below the program's default for many elements), with our DFT code's larger frozen core for Se, and Gaussian smearing of 0.01 eV. r²SCAN relaxed the structures, at its own lattice. The values in HSE06 and a dielectric-dependent r²SCAN hybrid (15.6% exact exchange, which is 1/ε∞ in r²SCAN) are single points on those. Each supercell's energy follows our DFT code's search for lower electronic states, magnetic ones included. The reference is a perfect supercell of 576 atoms with the same length along the line. Forces are under 0.02 eV/Å, at the k-point (¼, ¼, ¼). Charged cells have Kumagai and Oba's correction, with r²SCAN's static permittivity (a mean of 9.5), and the two cells are aligned by the potential at the atoms farthest from the cores. A charge counts only where our own test finds its carriers bound to the defect, and not spread through the cell or along a core. A carrier that only a hybrid's own relaxation would trap is missed.", "search": "At the core the learned potential PET-MAD made 56 relaxations, from unlike sites and from random leaps. At each charge of the main search another learned potential relaxed 34 starts. DFT relaxed 28 structures: the lowest of those and some sites picked for their strain or bonding, and at other charges its own lowest and some with a bond opened, and some for their likeness to the crystal's best. The perfect crystal was searched likewise, with 9 in DFT.", "known_errors": "This kind of calculation missed its small check against measurements. In Si, r²SCAN binds neutral O 44% and neutral B 90% more strongly than measured, and neutral Au 53% more weakly, though measurements average over sites. A weaker check of sites, mostly against images of nitride alloys, passed with 9 of 10: in eight cases in GaN, AlN and diamond (four from one experiment) r²SCAN puts the solute on the observed side of the core, as its size alone would, and in GaN it picks the dislocation that gathers more Al, but not the one that gathers more Mg. Binding energies in other hosts, and the charge levels, are unchecked. In 15 repeats, a cell with 1.8 times the atoms changed r²SCAN's binding by 0.025 eV (3%) on average, and by up to 0.08 eV (20%) for a charged dopant in GaAs. In 5, a longer line changed it by 0.016 eV (1%) on average. In 29 random cases, two searches from different seeds, one twice as wide and neither with exchanges of atoms, gave main values within 0.05 eV in 25. For a vacancy and an interstitial in SiC they differed by 0.6 and 0.7 eV (19 and 66%). In 6 cases the energy at some charge differed by over 0.1 eV, so the other charges and the levels are less sure. On 67 bindings in 14 semiconductors, r²SCAN in VASP differed by 0.024 eV (2%) on average, and at most by 0.18 eV (43%), for Cu in InP. That leaves out five in which VASP ended in another spin state, and those in which it gave no value. In 58 tests of r²SCAN, PBEsol and RPBE on small cells, these settings gave forces within 0.5% of those at 600 eV with the default cores.", "doubts": ["A charged defect's binding here includes the electrostatic potential of a charged line, which depends on the distance to the other core, and in a real crystal on its screening."], "charge": {"at_the_core": -1, "in_the_perfect_crystal": 1}, "binding_energy_eV": {"r²SCAN": 0.15, "HSE06": -0.13, "dielectric-dependent r²SCAN hybrid": 0.01}, "agreement": "They disagree on the sign. They span 0.28 eV, or 290% of their mean size.", "by_charge": {"+1": {"r²SCAN at the core": "4 Se at 2.40–2.45 Å, 0.0 μB", "r²SCAN in the perfect crystal": "4 Se at 2.43 Å, 0.0 μB", "binding_eV": {"r²SCAN": -0.22, "HSE06": -0.24}}, "0": {"r²SCAN at the core": "3 Se + 1 Zn at 2.43–2.81 Å, 1.0 μB", "r²SCAN in the perfect crystal": "leaves electrons in a band"}, "−1": {"r²SCAN at the core": "1 Zn + 3 Se at 2.42–2.57 Å, 0.0 μB", "r²SCAN in the perfect crystal": "3 Se + 3 Zn at 2.62–2.88 Å, 0.0 μB, and metastable, as freeing carriers to a band gains 0.54 eV"}, "−2": {"r²SCAN at the core": "1 Zn + 3 Se at 2.44–2.58 Å, 1.0 μB, but not stable while the clean core is neutral, so the core itself may hold these carriers", "r²SCAN in the perfect crystal": "not calculated"}, "−3": {"r²SCAN at the core": "1 Zn + 3 Se at 2.45–2.53 Å, 0.0 μB, but not stable while the clean core is neutral, so the core itself may hold these carriers", "r²SCAN in the perfect crystal": "leaves electrons in a band"}}, "charge_levels": {"about": "Transitions between the charges that count, in eV above the perfect crystal's valence edge, so with no shallow, hydrogen-like ones. HSE06 has only the charges that r²SCAN makes stable, or nearly so, in or near its gap, at the core or in the crystal. The core's are given only within the window in which the clean core stays neutral, as judged by the clean array's bands and by opening or forming a bond to trap two carriers, with like trials of one.", "r²SCAN": {"crystal's_gap": 1.88, "in_the_perfect_crystal": "none found", "window": [0.57, 1.56], "at_the_core": {"+1/−1": 0.75}, "binding_eV_with_the_Fermi_level_at_the_window's_ends": [-0.22, 1.39]}, "HSE06": {"crystal's_gap": 2.42, "in_the_perfect_crystal": "none found", "window": [0.62, 2.0], "at_the_core": {"+1/−1": 1.16}, "binding_eV_with_the_Fermi_level_at_the_window's_ends": [-0.24, 1.44]}}, "by_place": {"about": "r²SCAN's binding at each unlike place that it relaxed, with the charge +1 there and in the perfect crystal. It leaves out 2 where the defect didn't hold that charge or the other dislocation changed, which may be lower.", "columns": ["x from the core's middle (Å)", "y", "the clean site's volume (% over the crystal's)", "nearest atoms", "binding (eV)"], "rows": [[-9.8, -9.9, 0.0, "4 Se at 2.43–2.44 Å", 0.0, "between the dislocations"], [-4.6, 3.2, -1.3, "4 Se at 2.40–2.45 Å", -0.22], [2.3, 3.3, -2.3, "4 Se at 2.40–2.45 Å", -0.3], [-1.2, 3.3, -2.3, "4 Se at 2.39–2.46 Å", -0.36], [-1.8, -3.4, 3.2, "4 Se at 2.41–2.48 Å", -0.42], [3.3, 0.0, -1.0, "4 Se at 2.39–2.49 Å", -0.48], [0.0, 0.2, 14.5, "3 Se at 2.34 Å", -0.88]]}, "structures_in_r²SCAN": {"about": "Of the main states. Atoms are given in Å from the guest, with z along the line, and at the core y normal to {111}. The crystal's nearest neighbours are 2.45 Å apart. A Löwdin charge depends on its basis, and suits only a comparison of the two places.", "clean_core": {"period_ang": 4.01, "in_8.01_ang_of_line": {"rings_of_3_4_5_or_7_atoms": {}, "atoms_without_their_four_usual_neighbours": {"Zn bonded to 3 Se": 2}}, "shortest_and_longest_bonds_ang": {"Zn–Se": [2.36, 2.52]}, "least_and_greatest_bond_angle_deg": [94, 125]}, "at_the_core": {"ang_from_the_core's_middle": 0.2, "side": "level with its middle", "clean_site's_Voronoi_volume_percent_over_the_crystal's": 14.5, "clean_site's_neighbours": {"Se": 3}, "electron's_potential_energy_at_the_clean_site_over_the_far_atoms'_eV": -0.92, "nearest_atoms": "1 Zn + 3 Se at 2.42–2.57 Å", "ang_off_its_site": 0.94, "host_atoms_that_moved_over_0.3_bonds": 0, "Lowdin_charge_e": -0.34, "moment_added_to_the_cell_muB": 0.0, "charge_correction_eV": 0.08, "atoms": ["Ga 0.00 0.00 0.00", "Zn -0.10 -0.01 -2.42", "Se 2.14 -1.12 0.58", "Se 0.00 2.31 0.99", "Se -1.95 -1.01 1.35", "Zn -3.29 -0.28 -0.66", "Zn -1.16 3.17 -1.00", "Zn 3.22 -0.30 -1.51", "Se -2.23 -1.12 -2.71", "Se -0.06 2.35 -3.04", "Zn 2.30 3.10 0.75", "Zn 1.82 -3.56 0.14", "Se 1.90 -1.05 -3.50", "Se -3.40 2.19 -0.83", "Zn 3.27 -0.20 2.55", "Se 3.37 2.17 -1.26", "Zn -1.79 -3.47 1.66", "Se -0.55 -4.26 -0.28"]}, "in_the_perfect_crystal": {"nearest_atoms": "4 Se at 2.43 Å", "ang_off_its_site": 0.0, "host_atoms_that_moved_over_0.3_bonds": 0, "Lowdin_charge_e": 0.26, "moment_added_to_the_cell_muB": 0.0, "charge_correction_eV": 0.08, "atoms": ["Ga 0.00 0.00 0.00", "Se 0.00 2.43 0.00", "Se -2.29 -0.81 0.00", "Se 1.15 -0.81 -1.99", "Se 1.15 -0.81 1.99", "Zn 3.51 0.02 -1.99", "Zn 3.51 0.02 1.99", "Zn -3.48 0.02 -2.05", "Zn 2.36 3.28 0.00", "Zn 1.15 -3.32 -1.99", "Zn -1.18 3.28 -2.05", "Zn -0.03 0.02 -4.04", "Zn -3.48 0.02 2.05", "Zn -1.18 3.28 2.05", "Zn 1.15 -3.32 1.99", "Zn -2.30 -3.32 0.00", "Zn -0.03 0.02 4.04"]}}, "run_times": ["r²SCAN relaxation of the host alone in the dipole's cell, with a search for lower electronic states, in our DFT code (576 atoms): 45 s on one H100.", "a search of a defect's sites and shapes, with the learned potential PET-MAD, 2 runs (576 atoms): 154 to 214 s each on 16 vCPUs (AMD EPYC, Intel Xeon).", "r²SCAN relaxation of the defect in the dipole's cell, with a search for lower electronic states, in our DFT code, 28 runs (576 atoms): 44 to 351 s each on one H100.", "relaxations with a learned potential, and not DFT, 9 runs (576 atoms): 3 to 14 s each on one shared H100.", "r²SCAN relaxation of the host after the guest has left, in the dipole's cell, with a search for lower electronic states, in our DFT code, 7 runs (576 atoms): 44 to 59 s each on one H100.", "HSE06 single point of the defect in the dipole's cell, with a search for lower electronic states, in our DFT code, 3 runs (576 atoms): 100 to 109 s each on one H100.", "HSE06 single point of the host alone in the dipole's cell, with a search for lower electronic states, in our DFT code (576 atoms): 102 s on one H100.", "r²SCAN relaxation of carriers that the clean core traps, in the dipole's cell, with a search for lower electronic states, in our DFT code, 6 runs (576 atoms): 46 to 294 s each on one H100.", "HSE06 single point of carriers that the clean core traps, in the dipole's cell, with a search for lower electronic states, in our DFT code (576 atoms): 100 s on one H100.", "dielectric-dependent r²SCAN hybrid single point of the defect in the dipole's cell, with a search for lower electronic states, in our DFT code (576 atoms): 135 s on one H100.", "dielectric-dependent r²SCAN hybrid single point of the host alone in the dipole's cell, with a search for lower electronic states, in our DFT code (576 atoms): 134 s on one H100.", "r²SCAN relaxation of the host alone in the perfect supercell, with a search for lower electronic states, in our DFT code (576 atoms): 46 s on one H100.", "r²SCAN relaxation of the defect in the perfect supercell, with a search for lower electronic states, in our DFT code, 9 runs (576 atoms): 44 to 193 s each on one H100.", "HSE06 single point of the defect in the perfect supercell, with a search for lower electronic states, in our DFT code, 2 runs (576 atoms): 100 s each on one H100.", "HSE06 single point of the host alone in the perfect supercell, with a search for lower electronic states, in our DFT code (576 atoms): 96 s on one H100.", "dielectric-dependent r²SCAN hybrid single point of the defect in the perfect supercell, with a search for lower electronic states, in our DFT code (576 atoms): 130 s on one H100.", "dielectric-dependent r²SCAN hybrid single point of the host alone in the perfect supercell, with a search for lower electronic states, in our DFT code (576 atoms): 143 s on one H100."]}